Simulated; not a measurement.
{"material": "β-Al₀.₇₅Ga₁.₂₅O₃/β-Ga₂O₃ on β-Al₀.₅Ga₁.₅O₃(−201)", "family": "junctions of β-Ga₂O₃'s alloys", "design": {"substrate": "beta-Al0.5Ga1.5O3", "face": "-201", "first": "beta-Al0.75Ga1.25O3", "second": "beta-Ga2O3"}, "junction": "β-Al₀.₇₅Ga₁.₂₅O₃/β-Ga₂O₃ on β-Al₀.₅Ga₁.₅O₃(−201)", "structure": "β-gallia", "substrate": "β-Al₀.₅Ga₁.₅O₃", "face": "(−201)", "method": {"program": "dft", "version": "0.2.0 for most permittivities and relaxations of superlattices", "settings": "PAW at 520 eV. Each layer is relaxed in r²SCAN as a strained bulk crystal. Its band edges are those of a dielectric-dependent hybrid, which is PBE0 with its share of exact exchange set once to the inverse of the layer's electronic permittivity in r²SCAN. r²SCAN adds the shifts from a finer k-mesh and from spin–orbit coupling. The potentials at the atoms of an r²SCAN superlattice line up the two layers, whose middles are held while the interfaces relax, and the barriers are the mean of its two interfaces'."}, "check_against_measurements": {"summary": "The barrier for electrons was compared with 10 measured junctions of β-(Al,Ga)₂O₃ on β-Ga₂O₃ (Bhuiyan et al., 2020, 2021 and 2023; Wakabayashi et al., 2018), each a valence offset from photoemission plus measured gaps, with up to 52% Al, which was rounded to eighths. Its mean error was 0.07 eV in a value and 0.12 eV in a change between two junctions, but nine of the ten come from one laboratory and are uncertain by 0.15 to 0.2 eV, and four are on (100), which isn't offered here since its calculated value depends by up to 0.2 eV on where the alloy's cell is cut. The barrier for holes, on which the type of alignment rests, failed its check, and the face's effect, alloys with In or more Al, other substrates and the gaps are unchecked.", "properties": {"barrier for electrons": {"bar": "met", "least_change_taken_as_resolved": "0.2 eV"}}, "failed": {"barrier for holes": "an error in a change of 0.133 eV, against a bar of 0.06 and 0.125 for predicting no change"}}, "warnings": "An alloy is one small ordered cell, the interfaces are undoped, and the atoms don't vibrate. Whether a layer could be grown, or would relax its strain, separate or take another structure, is untested.", "definitions": "The barrier for electrons is the second layer's conduction edge less the first's, and that for holes is the first's valence edge less the second's. Of the four methods, the last is the result, and the only one that the check against measurements speaks of. The substrate only sets the lattice in the plane. Strain is positive under tension, against a lattice that in an alloy is interpolated linearly between calculated ones.", "barriers_from_the_first_layer_into_the_second_eV": {"r²SCAN": {"electrons": -0.536, "holes": 0.024}, "HSE06": {"electrons": -0.501, "holes": 0.02}, "dielectric-dependent hybrid": {"electrons": -0.592, "holes": -0.132}, "that hybrid with spin–orbit coupling": {"electrons": -0.592, "holes": -0.131}}, "calculated_alignment": "straddling (type I)", "layers": [{"material": "β-Al₀.₇₅Ga₁.₂₅O₃", "is_an_ordered_model_of_an_alloy": true, "strains_along_the_cell_vectors_in_the_plane_percent": [0.47, 0.53], "principal_strains_in_the_plane_percent": [0.47, 0.53], "strain_along_the_growth_percent": -0.44, "mean_bonds_A": {"Al–O": 1.941, "Ga–O": 1.993, "Ga–O in tetrahedra": 1.846}, "electronic_permittivity_r2scan": 3.46, "share_of_exact_exchange": 0.289, "orbitals_of_the_edges_r2scan": {"valence": {"O 2p": 0.985, "Ga 4p": 0.006}, "conduction": {"O 2s": 0.308, "O 2p": 0.051, "Al 3s": 0.133, "Ga 4s": 0.497, "Ga 4p": 0.009}}, "gap_eV": {"r²SCAN": 3.615, "HSE06": 4.747, "dielectric-dependent hybrid": 5.886, "that hybrid with spin–orbit coupling": 5.886}, "structure_before_relaxing_A": {"symbols": ["O", "O", "O", "O", "O", "O", "O", "O", "O", "O", "O", "O", "Al", "Al", "Al", "Ga", "Ga", "Ga", "Ga", "Ga"], "cell": [[14.598322, 0.0, 0.0], [0.0, 3.007, 0.0], [3.375157, 0.0, 4.619087]], "positions": [[3.257919, 0.0, 1.002342], [10.55708, 1.5035, 1.002342], [12.932133, 0.0, 1.016199], [5.632972, 1.5035, 1.016199], [8.135184, 0.0, 1.224058], [15.434345, 1.5035, 1.224058], [9.838295, 0.0, 3.395029], [2.539134, 1.5035, 3.395029], [5.041345, 0.0, 3.602888], [12.340506, 1.5035, 3.602888], [14.71556, 0.0, 3.616746], [7.416399, 1.5035, 3.616746], [4.98368, 0.0, 0.027715], [12.282841, 1.5035, 0.027715], [12.989798, 0.0, 4.591373], [5.690637, 1.5035, 4.591373], [14.583908, 0.0, 1.778349], [7.284747, 1.5035, 1.778349], [3.38957, 0.0, 2.840739], [10.688731, 1.5035, 2.840739]]}, "structure_after_relaxing_A": {"symbols": ["O", "O", "O", "O", "O", "O", "O", "O", "O", "O", "O", "O", "Al", "Al", "Al", "Ga", "Ga", "Ga", "Ga", "Ga"], "cell": [[14.598322, 0.0, 0.0], [0.0, 3.007, 0.0], [3.415058, 0.0, 4.612644]], "positions": [[3.328462, 0.0, 0.993233], [10.578702, 1.5035, 0.981047], [12.897345, 0.0, 0.970243], [5.665154, 1.5035, 0.954887], [8.207606, 0.0, 1.177965], [15.430975, 1.5035, 1.220233], [9.850158, 0.0, 3.424183], [2.494561, 1.5035, 3.435437], [5.063284, 0.0, 3.584843], [12.397115, 1.5035, 3.642014], [14.714795, 0.0, 3.648268], [7.4949, 1.5035, 3.616938], [5.005719, 0.0, 0.009208], [12.242023, 1.5035, 0.017393], [13.047131, 0.0, 4.607022], [5.741667, 1.5035, 4.597], [14.538787, 0.0, 1.785856], [7.316976, 1.5035, 1.753295], [3.381031, 0.0, 2.857391], [10.737408, 1.5035, 2.849987]]}}, {"material": "β-Ga₂O₃", "is_an_ordered_model_of_an_alloy": false, "strains_along_the_cell_vectors_in_the_plane_percent": [-0.94, -1.05], "principal_strains_in_the_plane_percent": [-1.05, -0.94], "strain_along_the_growth_percent": 0.78, "mean_bonds_A": {"Ga–O": 1.989, "Ga–O in tetrahedra": 1.839}, "electronic_permittivity_r2scan": 3.75, "share_of_exact_exchange": 0.266, "orbitals_of_the_edges_r2scan": {"valence": {"O 2p": 0.987, "Ga 3d": 0.007}, "conduction": {"O 2s": 0.321, "O 2p": 0.009, "Ga 4s": 0.655, "Ga 4p": 0.015}}, "gap_eV": {"r²SCAN": 3.104, "HSE06": 4.267, "dielectric-dependent hybrid": 5.163, "that hybrid with spin–orbit coupling": 5.163}, "structure_before_relaxing_A": {"symbols": ["O", "O", "O", "O", "O", "O", "O", "O", "O", "O", "O", "O", "Ga", "Ga", "Ga", "Ga", "Ga", "Ga", "Ga", "Ga"], "cell": [[14.598322, 0.0, 0.0], [0.0, 3.007, 0.0], [3.447268, 0.0, 4.718969]], "positions": [[3.273567, 0.0, 1.024016], [10.572728, 1.5035, 1.024016], [12.947998, 0.0, 1.038173], [5.648837, 1.5035, 1.038173], [8.154294, 0.0, 1.250527], [15.453455, 1.5035, 1.250527], [9.891296, 0.0, 3.468442], [2.592135, 1.5035, 3.468442], [5.097592, 0.0, 3.680796], [12.396753, 1.5035, 3.680796], [14.772023, 0.0, 3.694953], [7.472862, 1.5035, 3.694953], [4.984113, 0.0, 0.028314], [12.283274, 1.5035, 0.028314], [13.061476, 0.0, 4.690655], [5.762315, 1.5035, 4.690655], [14.611671, 0.0, 1.816803], [7.31251, 1.5035, 1.816803], [3.433919, 0.0, 2.902166], [10.73308, 1.5035, 2.902166]]}, "structure_after_relaxing_A": {"symbols": ["O", "O", "O", "O", "O", "O", "O", "O", "O", "O", "O", "O", "Ga", "Ga", "Ga", "Ga", "Ga", "Ga", "Ga", "Ga"], "cell": [[14.598322, 0.0, 0.0], [0.0, 3.007, 0.0], [3.398147, 0.0, 4.727238]], "positions": [[3.260179, 0.0, 1.021296], [10.55934, 1.5035, 1.021296], [12.935562, -0.0, 1.048458], [5.636401, 1.5035, 1.048458], [8.139055, -0.0, 1.249343], [15.438216, 1.5035, 1.249343], [9.857414, 0.0, 3.477895], [2.558253, 1.5035, 3.477895], [5.060907, 0.0, 3.67878], [12.360068, 1.5035, 3.67878], [14.73629, 0.0, 3.705942], [7.437129, 1.5035, 3.705942], [4.998189, 0.0, 0.011187], [12.29735, 1.5035, 0.011187], [12.99828, 0.0, 4.716051], [5.699119, 1.5035, 4.716051], [14.580977, 0.0, 1.84871], [7.281816, 1.5035, 1.84871], [3.415491, -0.0, 2.878528], [10.714652, 1.5035, 2.878528]]}}], "superlattice": {"thicknesses_A": {"β-Al₀.₇₅Ga₁.₂₅O₃": 13.8, "β-Ga₂O₃": 14.2}, "atoms_held": [1, 4, 7, 10, 13, 16, 19, 22, 25, 28, 31, 34, 37, 40, 43, 46, 49, 52, 55, 58, 61, 64, 67, 70, 73, 76, 79, 82, 85, 88, 91, 94, 97, 100, 103, 106, 109, 112, 115, 118], "structure_before_relaxing_A": {"symbols": ["O", "O", "O", "O", "O", "O", "O", "O", "O", "O", "O", "O", "O", "O", "O", "O", "O", "O", "O", "O", "O", "O", "O", "O", "O", "O", "O", "O", "O", "O", "O", "O", "O", "O", "O", "O", "Al", "Al", "Al", "Al", "Al", "Al", "Al", "Al", "Al", "Ga", "Ga", "Ga", "Ga", "Ga", "Ga", "Ga", "Ga", "Ga", "Ga", "Ga", "Ga", "Ga", "Ga", "Ga", "O", "O", "O", "O", "O", "O", "O", "O", "O", "O", "O", "O", "O", "O", "O", "O", "O", "O", "O", "O", "O", "O", "O", "O", "O", "O", "O", "O", "O", "O", "O", "O", "O", "O", "O", "O", "Ga", "Ga", "Ga", "Ga", "Ga", "Ga", "Ga", "Ga", "Ga", "Ga", "Ga", "Ga", "Ga", "Ga", "Ga", "Ga", "Ga", "Ga", "Ga", "Ga", "Ga", "Ga", "Ga", "Ga"], "cell": [[14.598322, 0.0, 0.0], [0.0, 3.007, 0.0], [5.841293, 0.0, 28.019646]], "positions": [[3.328462, 0.0, 0.993233], [6.74352, 0.0, 5.605877], [10.158578, 0.0, 10.218521], [10.578702, 1.5035, 0.981047], [13.99376, 1.5035, 5.593691], [2.810496, 1.5035, 10.206335], [12.897345, 0.0, 0.970243], [1.714081, 0.0, 5.582887], [5.129139, 0.0, 10.195531], [5.665154, 1.5035, 0.954887], [9.080212, 1.5035, 5.567531], [12.49527, 1.5035, 10.180175], [8.207606, 0.0, 1.177965], [11.622664, 0.0, 5.790609], [15.037722, 0.0, 10.403253], [0.832653, 1.5035, 1.220233], [4.247711, 1.5035, 5.832877], [7.662769, 1.5035, 10.445521], [9.850158, 0.0, 3.424183], [13.265216, 0.0, 8.036827], [16.680274, 0.0, 12.649471], [2.494561, 1.5035, 3.435437], [5.909619, 1.5035, 8.048081], [9.324677, 1.5035, 12.660725], [5.063284, 0.0, 3.584843], [8.478342, 0.0, 8.197487], [11.8934, 0.0, 12.810131], [12.397115, 1.5035, 3.642014], [15.812173, 1.5035, 8.254658], [4.628909, 1.5035, 12.867302], [14.714795, 0.0, 3.648268], [3.531531, 0.0, 8.260912], [6.946589, 0.0, 12.873556], [7.4949, 1.5035, 3.616938], [10.909958, 1.5035, 8.229582], [14.325016, 1.5035, 12.842226], [5.005719, 0.0, 0.009208], [8.420777, 0.0, 4.621852], [11.835835, 0.0, 9.234496], [12.242023, 1.5035, 0.017393], [1.058759, 1.5035, 4.630037], [4.473817, 1.5035, 9.242681], [13.047131, 0.0, 4.607022], [16.462189, 0.0, 9.219666], [5.278925, 0.0, 13.83231], [5.741667, 1.5035, 4.597], [9.156725, 1.5035, 9.209644], [12.571783, 1.5035, 13.822288], [14.538787, 0.0, 1.785856], [3.355523, 0.0, 6.3985], [6.770581, 0.0, 11.011144], [7.316976, 1.5035, 1.753295], [10.732034, 1.5035, 6.365939], [14.147092, 1.5035, 10.978583], [3.381031, 0.0, 2.857391], [6.796089, 0.0, 7.470035], [10.211147, 0.0, 12.082679], [10.737408, 1.5035, 2.849987], [14.152466, 1.5035, 7.462631], [2.969202, 1.5035, 12.075275], [13.505353, 0.0, 14.859228], [16.9035, 0.0, 19.586466], [5.703325, 0.0, 24.313704], [6.206192, 1.5035, 14.859228], [9.604339, 1.5035, 19.586466], [13.002486, 1.5035, 24.313704], [8.582414, 0.0, 14.88639], [11.980561, 0.0, 19.613628], [15.378708, 0.0, 24.340866], [15.881575, 1.5035, 14.88639], [4.6814, 1.5035, 19.613628], [8.079547, 1.5035, 24.340866], [3.785907, 0.0, 15.087275], [7.184054, 0.0, 19.814513], [10.582201, 0.0, 24.541751], [11.085068, 1.5035, 15.087275], [14.483215, 1.5035, 19.814513], [17.881362, 1.5035, 24.541751], [5.504266, 0.0, 17.315827], [8.902413, 0.0, 22.043065], [12.30056, 0.0, 26.770303], [12.803427, 1.5035, 17.315827], [16.201574, 1.5035, 22.043065], [19.599721, 1.5035, 26.770303], [15.306081, 0.0, 17.516712], [18.704228, 0.0, 22.24395], [7.504053, 0.0, 26.971188], [8.00692, 1.5035, 17.516712], [11.405067, 1.5035, 22.24395], [14.803214, 1.5035, 26.971188], [10.383142, 0.0, 17.543874], [13.781289, 0.0, 22.271112], [17.179436, 0.0, 26.99835], [17.682303, 1.5035, 17.543874], [6.482128, 1.5035, 22.271112], [9.880275, 1.5035, 26.99835], [15.243363, 0.0, 13.849119], [4.043188, 0.0, 18.576357], [7.441335, 0.0, 23.303595], [7.944202, 1.5035, 13.849119], [11.342349, 1.5035, 18.576357], [14.740496, 1.5035, 23.303595], [8.645132, 0.0, 18.553983], [12.043279, 0.0, 23.281221], [15.441426, 0.0, 28.008459], [15.944293, 1.5035, 18.553983], [19.34244, 1.5035, 23.281221], [8.142265, 1.5035, 28.008459], [10.227829, 0.0, 15.686642], [13.625976, 0.0, 20.41388], [17.024123, 0.0, 25.141118], [17.52699, 1.5035, 15.686642], [6.326815, 1.5035, 20.41388], [9.724962, 1.5035, 25.141118], [13.660665, 0.0, 16.71646], [17.058812, 0.0, 21.443698], [5.858637, 0.0, 26.170936], [6.361504, 1.5035, 16.71646], [9.759651, 1.5035, 21.443698], [13.157798, 1.5035, 26.170936]]}, "structure_after_relaxing_A": {"symbols": ["O", "O", "O", "O", "O", "O", "O", "O", "O", "O", "O", "O", "O", "O", "O", "O", "O", "O", "O", "O", "O", "O", "O", "O", "O", "O", "O", "O", "O", "O", "O", "O", "O", "O", "O", "O", "Al", "Al", "Al", "Al", "Al", "Al", "Al", "Al", "Al", "Ga", "Ga", "Ga", "Ga", "Ga", "Ga", "Ga", "Ga", "Ga", "Ga", "Ga", "Ga", "Ga", "Ga", "Ga", "O", "O", "O", "O", "O", "O", "O", "O", "O", "O", "O", "O", "O", "O", "O", "O", "O", "O", "O", "O", "O", "O", "O", "O", "O", "O", "O", "O", "O", "O", "O", "O", "O", "O", "O", "O", "Ga", "Ga", "Ga", "Ga", "Ga", "Ga", "Ga", "Ga", "Ga", "Ga", "Ga", "Ga", "Ga", "Ga", "Ga", "Ga", "Ga", "Ga", "Ga", "Ga", "Ga", "Ga", "Ga", "Ga"], "cell": [[14.598322, 0.0, 0.0], [0.0, 3.007, 0.0], [5.841293, 0.0, 28.019646]], "positions": [[3.319817, -0.0, 0.97279], [6.74352, 0.0, 5.605877], [10.162054, 0.0, 10.208442], [10.633495, 1.5035, 0.969968], [13.99376, 1.5035, 5.593691], [2.812428, 1.5035, 10.196896], [12.935288, 0.0, 0.936041], [1.714081, 0.0, 5.582887], [5.123973, -0.0, 10.200263], [5.643792, 1.5035, 0.932577], [9.080212, 1.5035, 5.567531], [12.490228, 1.5035, 10.179117], [8.156502, -0.0, 1.190473], [11.622664, 0.0, 5.790609], [15.037688, -0.0, 10.406792], [0.849908, 1.5035, 1.210053], [4.247711, 1.5035, 5.832877], [7.662827, 1.5035, 10.452084], [9.847279, -0.0, 3.413162], [13.265216, 0.0, 8.036827], [16.721547, 0.0, 12.630653], [2.497956, 1.5035, 3.432101], [5.909619, 1.5035, 8.048081], [9.370214, 1.5035, 12.639608], [5.062133, -0.0, 3.57573], [8.478342, 0.0, 8.197487], [11.901292, 0.0, 12.831984], [12.396597, 1.5035, 3.640955], [15.812173, 1.5035, 8.254658], [4.61759, 1.5035, 12.903482], [14.716884, 0.0, 3.64323], [3.531531, 0.0, 8.260912], [6.901124, -0.0, 12.878534], [7.488142, 1.5035, 3.622479], [10.909958, 1.5035, 8.229582], [14.287079, 1.5035, 12.839054], [4.993557, -0.0, -0.015452], [8.420777, 0.0, 4.621852], [11.834665, -0.0, 9.227936], [12.290108, 1.5035, -0.021093], [1.058759, 1.5035, 4.630037], [4.473479, 1.5035, 9.238078], [13.04679, -0.0, 4.60244], [16.462189, 0.0, 9.219666], [5.248347, -0.0, 13.870831], [5.737484, 1.5035, 4.596251], [9.156725, 1.5035, 9.209644], [12.555087, 1.5035, 13.857906], [14.558215, 0.0, 1.776026], [3.355523, 0.0, 6.3985], [6.767134, -0.0, 11.016408], [7.276059, 1.5035, 1.763424], [10.732034, 1.5035, 6.365939], [14.141565, 1.5035, 10.977599], [3.378534, -0.0, 2.838274], [6.796089, 0.0, 7.470035], [10.247068, 0.0, 12.067214], [10.740069, 1.5035, 2.840174], [14.152466, 1.5035, 7.462631], [2.996216, 1.5035, 12.058526], [13.514245, 0.0, 14.880144], [16.9035, 0.0, 19.586466], [5.699884, -0.0, 24.323718], [6.15613, 1.5035, 14.870798], [9.604339, 1.5035, 19.586466], [12.998914, 1.5035, 24.324236], [8.549927, -0.0, 14.916595], [11.980561, 0.0, 19.613628], [15.383224, 0.0, 24.337754], [15.903817, 1.5035, 14.904677], [4.6814, 1.5035, 19.613628], [8.084145, 1.5035, 24.340884], [3.834372, 0.0, 15.075355], [7.184054, 0.0, 19.814513], [10.580796, -0.0, 24.537339], [11.070927, 1.5035, 15.099382], [14.483215, 1.5035, 19.814513], [17.881438, 1.5035, 24.53689], [5.508649, 0.0, 17.327327], [8.902413, 0.0, 22.043065], [12.25532, -0.0, 26.788458], [12.80155, 1.5035, 17.320342], [16.201574, 1.5035, 22.043065], [19.555293, 1.5035, 26.790965], [15.308817, 0.0, 17.525005], [18.704228, 0.0, 22.24395], [7.495843, -0.0, 26.950351], [8.009143, 1.5035, 17.516601], [11.405067, 1.5035, 22.24395], [14.805853, 1.5035, 26.943129], [10.382024, -0.0, 17.549351], [13.781289, 0.0, 22.271112], [17.220187, 0.0, 26.994737], [17.68924, 1.5035, 17.537507], [6.482128, 1.5035, 22.271112], [9.915079, 1.5035, 27.000365], [15.253321, 0.0, 13.8732], [4.043188, 0.0, 18.576357], [7.442395, 0.0, 23.309674], [7.899225, 1.5035, 13.886825], [11.342349, 1.5035, 18.576357], [14.739913, 1.5035, 23.309074], [8.645055, -0.0, 18.55802], [12.043279, 0.0, 23.281221], [15.469126, 0.0, 27.972774], [15.948655, 1.5035, 18.555557], [19.34244, 1.5035, 23.281221], [8.159138, 1.5035, 27.973639], [10.21021, -0.0, 15.696867], [13.625976, 0.0, 20.41388], [17.027221, 0.0, 25.137972], [17.565563, 1.5035, 15.676373], [6.326815, 1.5035, 20.41388], [9.729727, 1.5035, 25.141334], [13.663779, 0.0, 16.736047], [17.058812, 0.0, 21.443698], [5.823384, -0.0, 26.186436], [6.360174, 1.5035, 16.725067], [9.759651, 1.5035, 21.443698], [13.128125, 1.5035, 26.188985]]}}, "run_times": ["r²SCAN relaxation of a strained layer in the DFT code, 2 runs (20 atoms): 33 to 38 s each on 16 vCPUs (AMD EPYC, Intel Xeon).", "r²SCAN bands and permittivity of a strained layer in the DFT code, 2 runs (20 atoms): 43 to 75 s each on 16 vCPUs (AMD EPYC).", "r²SCAN, HSE06, dielectric-dependent hybrid and spin–orbit levels of a strained layer in the DFT code, 2 runs (20 atoms): 51 to 82 s each on 16 vCPUs (AMD EPYC, Intel Xeon).", "r²SCAN relaxation of the superlattice (120 atoms): 80 s on 16 vCPUs (Intel Xeon)."]}